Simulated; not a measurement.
{"formula": "C5H4CuN2O4", "space_group": "P2_1/c", "property": "orbital make-up of the electronic states", "method": {"name": "r²SCAN+rVV10, with Löwdin's projections of the states", "program": "our DFT code", "known_error": "In our tests on 61 crystals, our DFT code and VASP agreed within 0.05 eV on a centre and 1 point on a share nine times in ten, but another choice of orbitals often changes a share by 10 to 60% of itself, and typically moves a centre by 0.1 eV, or by 0.3 for an early metal's d and 0.7 for a metal's p."}, "notes": ["Our DFT code projects the states on free atoms' orbitals, made orthogonal by Löwdin's method, and our own script averages over energy, so counts and shares are approximate.", "A shell's centre is the mean energy of the middle 80% of its filled states, over all its element's atoms, and its marks are the means around their 10% and 90% points. Its count includes its share of the bonds, so a formally empty shell has one too.", "Energies are from the valence-band top, and states are counted down to −12 eV. A shell may have gaps between its marks, so its centre is a mean and needn't be a level. Weight in a distant band can pull a mark far out, and the centre too.", "The shares of the highest filled and the lowest empty state are means over any states that are degenerate with them. Those within 0.3 eV can differ, since a flatter band nearby can outweigh that state.", "The rest of the states lies in shells that aren't named, such as most elements' outer s, or in no orbital, as between the atoms. Most metals' empty p shells aren't projected on, so their neighbours' counts and shares take in part of that weight.", "The remaining notes are on the crystal's structure and ground state.", "r²SCAN binds monovalent Cu in oxides too weakly against divalent Cu and the metal, by about 0.1 eV for each Cu atom in our test against measurement. So it makes Cu₂O unstable against CuO and Cu, though the real one is stable.", "Without a U, the gap in r²SCAN+rVV10 of a compound with moments on an open d shell can be several times too narrow.", "r²SCAN+rVV10 can choose the wrong magnetic order, or give one to a crystal that really has none."], "caution": "Some of these results are doubtful; see the notes after them.", "values": {"filled_shells": {"Cu 3d": {"electrons_per_atom": 9.2, "centre_eV": -2.42, "lower_mark_eV": -4.8, "upper_mark_eV": -0.9}, "C 2p": {"electrons_per_atom": 2.3, "centre_eV": -6.21, "lower_mark_eV": -10.7, "upper_mark_eV": -1.3}, "O 2p": {"electrons_per_atom": 4.7, "centre_eV": -4.84, "lower_mark_eV": -8.6, "upper_mark_eV": -1.8}, "N 2p": {"electrons_per_atom": 3.6, "centre_eV": -6.26, "lower_mark_eV": -11.1, "upper_mark_eV": -2.6}, "H 1s": {"electrons_per_atom": 0.6, "centre_eV": -7.84, "lower_mark_eV": -11.1, "upper_mark_eV": -5.7}}, "shares_within_0.3_eV_of_the_valence_band_top_percent": {"Cu 3d": 52, "O 2p": 41, "C 2p": 1, "N 2p": 1, "the rest": 4}, "shares_within_0.3_eV_of_the_conduction_band_bottom_percent": {"Cu 3d": 64, "O 2p": 22, "N 2p": 6, "C 2p": 1, "the rest": 6}, "shares_of_the_highest_filled_state_percent": {"Cu 3d": 50, "O 2p": 43, "N 2p": 2, "C 2p": 2, "the rest": 4}, "shares_of_the_lowest_empty_state_percent": {"Cu 3d": 64, "O 2p": 22, "N 2p": 6, "C 2p": 1, "the rest": 7}}, "structure": {"cell": {"a": 8.263, "b": 9.221, "c": 8.331, "beta": 92.48}, "sites": [["Cu", "4e", 0.1272, 0.239, 0.3967], ["C", "4e", 0.0194, 0.014, 0.0914], ["C", "4e", 0.0845, 0.5323, 0.0115], ["C", "4e", 0.4007, 0.0661, 0.8092], ["C", "4e", 0.4338, 0.5643, 0.6831], ["C", "4e", 0.4797, 0.232, 0.4207], ["O", "4e", 0.0251, 0.0826, 0.8115], ["O", "4e", 0.0915, 0.1279, 0.13], ["O", "4e", 0.0923, 0.6599, 0.0652], ["O", "4e", 0.2024, 0.0449, 0.4768], ["N", "4e", 0.3481, 0.1945, 0.8734], ["N", "4e", 0.3869, 0.6928, 0.6125], ["H", "4e", 0.2716, 0.7322, 0.593], ["H", "4e", 0.3165, 0.5139, 0.2623], ["H", "4e", 0.347, 0.4849, 0.7189], ["H", "4e", 0.4812, 0.1275, 0.4781]], "relaxed_in": "r²SCAN+rVV10", "starting_structure": "a measured one from the Crystallography Open Database"}, "ground_state": {"method": "r²SCAN+rVV10", "program": "our DFT code", "energy_above_hull_meV_per_atom": 166, "magnetic_order": "antiferromagnetic"}, "notes_on_the_results": {"notes": ["What a shell has below the lowest energy that is counted, as in the 2s bands of N, O and F, is left out, so its count can be short. That limit may run through a band here, so the marks and centres of C 2p, N 2p and H 1s may depend on it."]}, "run_times": {"this_property": ["Our DFT code, r²SCAN+rVV10 single point with density of states (128 atoms, 3×3×3 k-mesh, 175-point k-mesh for the density of states, spin-polarised): 18 min on 16 vCPUs (AMD EPYC)."]}}